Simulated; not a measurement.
{"formula": "TmAs", "space_group": "Fm-3m", "property": "relaxed structure and ground state", "method": {"name": "revPBE+D3", "program": "our DFT code", "in_general": "The crystal is relaxed with density functional theory in our DFT code, a plane-wave PAW code, using revPBE+D3, with spin. That is revPBE, a GGA functional, with the D3(BJ) correction for dispersion forces. DFT starts from a learned potential's guess (PET-MAD or PET-OMat) where that lies near the starting structure, and from the starting structure too where the guess goes far. A few collinear magnetic orders are tried wherever a moment survives, and the relaxation keeps the starting symmetry unless such an order lowers it. All this is at 0 K, for perfectly ordered crystals, without zero-point energy, spin–orbit coupling or a Hubbard U.", "caveats": ["Holding 4f in the core can leave false steps in formation energy against La and Lu, which keep it in the valence. We haven't measured them in revPBE+D3. A frozen 4f shell overstates the lanthanides' contraction. In our r²SCAN tests against measured cells, insulators' volumes were typically 2% too large with Pr or Nd and 1 to 2% too small with Dy to Tm, against 0.5% too large with Y, La or Lu.", "Our PAW files hold the 4f electrons of Tm in the core, as those of a trivalent ion, so its 4f moments and levels are left out unless a method treats that shell by name."]}, "notes": ["Tm is calculated as trivalent, with its 4f electrons held in the core, so their moment and levels are left out. Its PAW file is pslibrary's, regenerated by Quantum ESPRESSO 7.5's atomic code with an added f projector that was set by agreement with VASP.", "Holding 4f in the core can leave false steps in formation energy against La and Lu, which keep it in the valence. We haven't measured them in revPBE+D3. A frozen 4f shell overstates the lanthanides' contraction. In our r²SCAN tests against measured cells, insulators' volumes were typically 2% too large with Pr or Nd and 1 to 2% too small with Dy to Tm, against 0.5% too large with Y, La or Lu."], "structure": {"cell": {"a": 5.648}, "sites": [["Tm", "4a", 0, 0, 0], ["As", "4b", 0.5, 0.5, 0.5]], "relaxed_in": "revPBE+D3", "starting_structure": "a measured one from the Crystallography Open Database", "before_relaxation": {"space_group": "Fm-3m", "cell": {"a": 5.711}, "sites": [["Tm", "4a", 0, 0, 0], ["As", "4b", 0.5, 0.5, 0.5]]}}, "values": {"volume_Å3_per_atom": 22.52, "density_g_per_cm3": 8.99, "formation_energy_eV_per_atom": -1.554, "band_gap_eV": 0.0, "magnetic_order_without_4f_moments": "none"}, "measured": ["Measured at an unlisted temperature: a = 5.711 Å (Wyckoff, Crystal Structures, volume 1, 1963; COD 9008750). The relaxed volume is 3.3% smaller."], "notes_on_the_results": {"notes": ["Relaxed TmAs: space group Fm-3m, 2 atoms in the primitive cell, 22.52 Å³ per atom, 8.99 g/cm³", "Neighbours: Tm has 6 As at 2.82 Å [TmAs₆ octahedron]. As has 6 Tm at 2.82 Å. The shortest Tm–Tm distance is 3.99 Å.", "Formation energy: −1.554 eV per atom, from hcp Tm (space group P6_3/mmc) and grey As (space group R-3m).", "Magnetism: no moments. No lower state came from starting with parallel spins. Tm's 4f moment is left out, since its 4f electrons are held in the core.", "Band gap (revPBE+D3): none, so it is a metal. Its electrons could fill whole bands, but these overlap the next by at least 1.15 eV. The density of states at the Fermi level, averaged over about 0.1 eV, is 0.11 per eV per atom."]}, "run_times": {"this_calculation": ["Our DFT code, revPBE+D3 single point, 4 runs (2 atoms): from 1 s (6×6×6 k-mesh, spin-polarised) to 2 s (11×11×11 k-mesh, spin-polarised, light settings) on 4 vCPUs, summing to 6 s.", "Our DFT code, revPBE+D3 relaxation, 2 runs (2 atoms): 3 s (17×17×17 k-mesh, 2 steps) and 7 s (2,000 k-points, 7 steps) on 4 vCPUs (AMD EPYC).", "Our DFT code, revPBE+D3 single point with band energies (2 atoms, 1,024 k-points, bands at 177 k-points): 5 s on 4 vCPUs (Intel Xeon).", "s-dftd3, D3 dispersion energies at several volumes (2 atoms): 1 s on 4 vCPUs (AMD EPYC).", "Together these used 88 vCPU-seconds."]}}